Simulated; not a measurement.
{"material": "Cd on GaSb(110)", "family": "semiconductors under one contact", "design": {"semiconductor": "GaSb", "face": "(110)", "contact": "Cd"}, "name": "Cd on GaSb(110)", "semiconductor": "GaSb", "semiconductor_face": "(110)", "contact": "Cd", "contact_structure": "hcp", "contact_space_group": "P6_3/mmc", "spin": "none, so any magnetic order is left out", "terminating_element": null, "segregated_element": null, "method": "Periodic cells of alternating semiconductor and contact, each with two interfaces and its own orientation of the contact, which takes the strain. The learned potential PET-MAD chose each cell's endings and arrangement. Our DFT code then relaxed all but the semiconductor's middle in r²SCAN (PAW, 480 eV). A barrier joins r²SCAN's Fermi level to the bulk's HSE06 band edges through the electrostatic potential in that middle, with spin–orbit coupling in the valence edge. It and the interface energy are means of the cell's two interfaces. The interface energy is against the bulk semiconductor and the strained contact, whose strain energy is the learned potential's, at the chemical potentials given, which are in the middle of any range that is left free, and against the pure element for any added atoms. That with no reservoir has each cell at the potentials that favour it least, of those that the two crystals allow. A relaxation has settled once its forces are under 0.12 eV/Å and the next step promises under 0.03 eV, or once they are under 0.35 eV/Å and two steps have gained under 0.03 eV.", "check_against_measurements": {"summary": "The calculated electron barriers were compared with 84 published values, for cleanly laid metals and a few silicides on 16 semiconductors, and their difference between two semiconductors under one contact was 0.42 eV off (root mean square), or 0.38 eV without two partly finished cases. Diamond, SiC, GaN and ZnO were then set aside, as their barriers had been 0.6 to 1.2 eV off in separate checks of changing the contact, and on the other eleven it was 0.30 eV off, against 0.58 eV for predicting none, with barriers that were 0.16 eV too low on average, and nearly 0.4 eV on ZnS, ZnTe and CdTe. The difference between two contacts on one III–V crystal was worse than predicting none, and so was that between two nitrides or other such compounds on Si or Ge. On Ge, counting a later comparison, six of the seven contacts that were calculated under 0.35 eV measure 0.49 to 0.60. The ordered alloys, InAs, GaSb, AlSb, AlP, BP, BAs, BeTe, CdSe, the polar faces of CdS, compound contacts on any of these but Si and Ge, hole barriers, interface energies and the effect of changing the face are unchecked.", "properties": {"electron barrier": {"bar": "missed, with an error in a change of 0.42 eV, against a bar of 0.40 and 1.50 for predicting no change, once two partly finished cases are counted", "least_change_taken_as_resolved": "0.45 eV"}}, "failed": {"a barrier's change between two contacts on one III–V crystal": "an error in a change of 0.22 eV, against a bar of 0.40 and 0.17 for predicting no change", "a barrier's change between two nitrides or other such compounds on Si or Ge": "an error in a change of 0.36 eV, against a bar of 0.40 and 0.26 for predicting no change"}}, "notes": ["every interface is clean and at 0 K; the search lets the outer 3 to 4 Å of each crystal mix, which for a reactive metal can take up most or all of the contact, as that may be only 11 Å thick", "the search is short and can miss the lowest arrangement, and the barriers have no image lowering or band bending", "the k-mesh is shifted to leave out the zone's centre, so states at a band's very edge aren't sampled; a negative barrier means that the Fermi level lies in the band, and its size is rough", "VASP supplied the band edges' small steps from the k-mesh to the true extrema, and the spin–orbit shift"], "caution": "Some of these results are doubtful; see the notes after them.", "electron_barrier_eV": 0.53, "hole_barrier_eV": 0.01, "hse06_band_gap_eV": 0.54, "interface_energy_J_per_m2": 0.44, "interface_energy_with_no_reservoir_J_per_m2": 0.49, "values_are": "means over the cells", "cells_without_a_result": 0, "barrier_standard_error_eV": 0.07, "barrier_standard_error_is": "from the 0.14 eV by which such a contact's cells usually scatter", "chemical_potentials_against_the_elements_eV": {"Ga": -0.23, "Sb": -0.23, "Cd": 0.0}, "cells": [{"contact_face": "(0001)", "contact_strains_percent": [0.8, -5.5], "area_angstrom2": 79.8, "formula": "Cd67Ga41Sb42", "electron_barrier_eV": 0.56, "hole_barrier_eV": -0.02, "interface_energy_J_per_m2": 0.34, "rough_electron_barriers_at_the_semiconductors_upper_and_lower_faces_from_the_field_in_its_middle_eV": [0.51, 0.62], "k_mesh": [4, 4, 1], "largest_force_eV_per_angstrom": 0.044, "relaxation_settled": true, "thickest_mixed_layer_angstrom": 0.0, "contact_atoms": 67, "contact_atoms_over_3.6_angstrom_from_the_semiconductors": 50, "structure_from_the_learned_potential": {"lattice_angstrom": [[4.336, 6.132, 0.0], [-8.672, 6.132, 0.0], [2.067, -4.402, 49.11]], "species": ["Cd", "Cd", "Cd", "Cd", "Cd", "Cd", "Cd", "Cd", "Cd", "Cd", "Cd", "Cd", "Cd", "Cd", "Cd", "Cd", "Cd", "Cd", "Cd", "Cd", "Cd", "Cd", "Cd", "Sb", "Sb", "Ga", "Ga", "Sb", "Sb", "Sb", "Ga", "Ga", "Ga", "Sb", "Ga", "Sb", "Sb", "Ga", "Sb", "Ga", "Ga", "Ga", "Sb", "Ga", "Sb", "Sb", "Sb", "Sb", "Sb", "Ga", "Ga", "Ga", "Sb", "Sb", "Sb", "Ga", "Ga", "Ga", "Sb", "Sb", "Sb", "Ga", "Ga", "Ga", "Sb", "Sb", "Sb", "Ga", "Ga", "Ga", "Sb", "Sb", "Sb", "Ga", "Ga", "Ga", "Sb", "Sb", "Sb", "Ga", "Ga", "Ga", "Sb", "Ga", "Sb", "Ga", "Sb", "Ga", "Ga", "Sb", "Sb", "Ga", "Sb", "Ga", "Ga", "Sb", "Ga", "Sb", "Ga", "Sb", "Sb", "Ga", "Ga", "Sb", "Sb", "Ga", "Cd", "Cd", "Cd", "Cd", "Cd", "Cd", "Cd", "Cd", "Cd", "Cd", "Cd", "Cd", "Cd", "Cd", "Cd", "Cd", "Cd", "Cd", "Cd", "Cd", "Cd", "Cd", "Cd", "Cd", "Cd", "Cd", "Cd", "Cd", "Cd", "Cd", "Cd", "Cd", "Cd", "Cd", "Cd", "Cd", "Cd", "Cd", "Cd", "Cd", "Cd", "Cd", "Cd", "Cd"], "cartesian_positions_angstrom": [[-1.324, 3.649, -20.682], [-4.134, 4.816, -20.58], [0.994, 5.43, -20.415], [-4.897, 10.336, -20.649], [-2.205, 9.156, -20.11], [1.404, 2.606, -19.858], [-6.892, 5.9, -20.185], [0.617, 8.202, -19.616], [3.376, 7.005, -19.453], [-1.708, 6.367, -19.419], [-4.555, 7.506, -19.247], [-2.811, 4.21, -17.669], [2.277, 4.776, -17.652], [-0.117, 2.961, -17.294], [-3.657, 9.607, -17.326], [-5.649, 5.301, -17.372], [-0.856, 8.577, -16.966], [-0.401, 5.76, -16.626], [-8.398, 6.293, -16.512], [-6.057, 8.051, -16.456], [1.893, 7.51, -16.242], [-3.208, 6.869, -16.044], [-2.18, 9.284, -14.275], [-4.188, 4.791, -14.255], [-4.426, 10.93, -14.124], [2.181, 3.165, -14.114], [-2.191, 3.028, -14.119], [-0.045, 4.564, -14.06], [-2.148, 7.673, -11.972], [-6.468, 7.695, -11.978], [-4.3, 6.138, -11.957], [0.001, 0.072, -11.916], [-0.03, 6.111, -11.9], [2.124, 7.67, -11.914], [-2.162, 9.188, -9.8], [-4.322, 10.751, -9.771], [-4.343, 4.613, -9.774], [-6.482, 9.2, -9.784], [0.002, 4.578, -9.738], [-2.186, 3.071, -9.754], [-4.328, 12.267, -7.595], [-4.332, 6.134, -7.599], [-2.167, 7.678, -7.6], [-0.003, 6.132, -7.59], [-6.496, 7.675, -7.595], [2.166, 7.664, -7.586], [-4.336, 4.599, -5.42], [-4.336, 10.731, -5.42], [0.0, 4.599, -5.42], [-2.168, 9.198, -5.42], [-6.504, 9.198, -5.42], [-2.168, 3.066, -5.42], [-2.168, 7.665, -3.252], [-6.504, 7.665, -3.252], [-2.168, 1.533, -3.252], [-4.336, 6.132, -3.252], [-4.336, 12.264, -3.252], [0.0, 6.132, -3.252], [-4.336, 4.599, -1.084], [-4.336, 10.731, -1.084], [0.0, 4.599, -1.084], [-2.168, 9.198, -1.084], [-6.504, 9.198, -1.084], [-2.168, 3.066, -1.084], [-2.168, 7.665, 1.084], [-6.504, 7.665, 1.084], [-2.168, 1.533, 1.084], [-4.336, 6.132, 1.084], [4.336, 6.132, 1.084], [0.0, 6.132, 1.084], [-4.336, 4.599, 3.252], [-4.336, 10.731, 3.252], [0.0, 4.599, 3.252], [-2.168, 9.198, 3.252], [-6.504, 9.198, 3.252], [-2.168, 3.066, 3.252], [-2.168, 7.665, 5.42], [-6.504, 7.665, 5.42], [-2.168, 1.533, 5.42], [-4.336, 6.132, 5.42], [4.336, 6.132, 5.42], [0.0, 6.132, 5.42], [-0.008, 4.595, 7.588], [-2.169, 9.202, 7.594], [-4.338, 10.738, 7.598], [-6.504, 9.202, 7.587], [-4.338, 4.608, 7.607], [-2.178, 3.063, 7.593], [-0.021, 6.116, 9.768], [-2.17, 7.678, 9.767], [-6.504, 7.672, 9.748], [-4.339, 12.268, 9.778], [2.147, 7.655, 9.755], [-4.334, 6.136, 9.796], [2.171, 3.095, 11.897], [-0.038, 4.57, 11.93], [-2.169, 9.208, 11.941], [-4.333, 10.751, 11.963], [-2.205, 3.038, 11.936], [-4.332, 4.631, 12.006], [-6.537, 7.736, 14.072], [-0.004, 0.015, 14.158], [-0.047, 6.056, 14.141], [-2.127, 7.766, 14.177], [2.113, 7.619, 14.089], [-4.379, 6.181, 14.23], [-1.197, 9.914, 15.976], [-0.4, 4.348, 16.222], [-4.002, 10.993, 16.474], [-6.353, 9.25, 16.462], [-3.168, 5.514, 16.74], [-2.746, 2.646, 16.669], [-3.695, 8.294, 17.558], [-6.008, 6.47, 17.382], [1.931, 5.929, 17.229], [-0.079, 1.656, 17.647], [-0.807, 7.249, 17.566], [-1.652, 4.942, 19.396], [-2.504, 10.445, 19.258], [1.164, 3.779, 19.411], [-3.995, 3.242, 19.459], [3.463, 5.589, 19.779], [-4.451, 6.071, 19.964], [-4.856, 8.943, 20.595], [-1.351, 2.316, 20.66], [-7.204, 7.211, 20.433], [-2.067, 7.804, 20.513], [0.669, 6.586, 20.279], [-6.142, 9.67, 23.463], [2.139, 6.337, 22.847], [-0.62, 7.359, 23.243], [-3.332, 8.577, 23.566], [0.161, 1.841, 23.482], [-2.659, 3.05, 23.658], [-5.298, 3.958, 22.337], [-3.789, 11.238, 22.452], [-0.187, 4.508, 22.434], [-2.984, 5.716, 22.612], [-5.744, 6.798, 23.064], [-4.66, 9.315, 26.626], [3.59, 5.881, 25.523], [0.85, 7.106, 25.841], [-1.918, 8.13, 26.322], [-7.058, 7.542, 26.117], [-1.11, 2.612, 26.729], [0.427, 9.901, 26.551], [-2.251, 10.842, 25.385], [1.217, 4.271, 26.232], [-1.5, 5.266, 25.437], [-4.283, 6.506, 25.677]]}, "structure_relaxed_in_r2scan": {"lattice_angstrom": [[4.336, 6.132, 0.0], [-8.672, 6.132, 0.0], [2.077, -4.286, 49.115]], "species": ["Cd", "Cd", "Cd", "Cd", "Cd", "Cd", "Cd", "Cd", "Cd", "Cd", "Cd", "Cd", "Cd", "Cd", "Cd", "Cd", "Cd", "Cd", "Cd", "Cd", "Cd", "Cd", "Cd", "Sb", "Sb", "Ga", "Ga", "Sb", "Sb", "Sb", "Ga", "Ga", "Ga", "Sb", "Ga", "Sb", "Sb", "Ga", "Sb", "Ga", "Ga", "Ga", "Sb", "Ga", "Sb", "Sb", "Sb", "Sb", "Sb", "Ga", "Ga", "Ga", "Sb", "Sb", "Sb", "Ga", "Ga", "Ga", "Sb", "Sb", "Sb", "Ga", "Ga", "Ga", "Sb", "Sb", "Sb", "Ga", "Ga", "Ga", "Sb", "Sb", "Sb", "Ga", "Ga", "Ga", "Sb", "Sb", "Sb", "Ga", "Ga", "Ga", "Sb", "Ga", "Sb", "Ga", "Sb", "Ga", "Ga", "Sb", "Sb", "Ga", "Sb", "Ga", "Ga", "Sb", "Ga", "Sb", "Ga", "Sb", "Sb", "Ga", "Ga", "Sb", "Sb", "Ga", "Cd", "Cd", "Cd", "Cd", "Cd", "Cd", "Cd", "Cd", "Cd", "Cd", "Cd", "Cd", "Cd", "Cd", "Cd", "Cd", "Cd", "Cd", "Cd", "Cd", "Cd", "Cd", "Cd", "Cd", "Cd", "Cd", "Cd", "Cd", "Cd", "Cd", "Cd", "Cd", "Cd", "Cd", "Cd", "Cd", "Cd", "Cd", "Cd", "Cd", "Cd", "Cd", "Cd", "Cd"], "cartesian_positions_angstrom": [[-1.337, 3.615, -20.674], [-4.15, 4.784, -20.537], [0.987, 5.416, -20.39], [-4.906, 10.289, -20.651], [-2.196, 9.124, -20.087], [1.394, 2.605, -19.848], [-6.907, 5.889, -20.187], [0.628, 8.175, -19.576], [3.388, 6.98, -19.408], [-1.72, 6.329, -19.351], [-4.542, 7.493, -19.244], [-2.818, 4.189, -17.614], [2.284, 4.761, -17.632], [-0.113, 2.974, -17.262], [-3.667, 9.619, -17.286], [-5.65, 5.312, -17.351], [-0.866, 8.585, -16.927], [-0.388, 5.777, -16.605], [-8.386, 6.296, -16.519], [-6.059, 8.07, -16.476], [1.918, 7.517, -16.275], [-3.204, 6.876, -16.049], [-2.205, 9.268, -14.266], [-4.202, 4.805, -14.258], [-4.43, 10.958, -14.118], [2.176, 3.176, -14.117], [-2.188, 3.043, -14.136], [-0.042, 4.578, -14.042], [-2.146, 7.672, -11.952], [-6.463, 7.711, -11.967], [-4.305, 6.152, -11.939], [0.005, 0.101, -11.896], [-0.018, 6.125, -11.878], [2.124, 7.685, -11.916], [-2.167, 9.194, -9.787], [-4.321, 10.758, -9.773], [-4.348, 4.611, -9.773], [-6.481, 9.212, -9.776], [0.004, 4.577, -9.738], [-2.188, 3.08, -9.751], [-4.329, 12.268, -7.592], [-4.336, 6.134, -7.596], [-2.17, 7.676, -7.597], [-0.005, 6.133, -7.587], [-6.496, 7.677, -7.596], [2.167, 7.664, -7.588], [-4.336, 4.599, -5.42], [-4.336, 10.731, -5.42], [0.0, 4.599, -5.42], [-2.168, 9.198, -5.42], [-6.504, 9.198, -5.42], [-2.168, 3.066, -5.42], [-2.168, 7.665, -3.252], [-6.504, 7.665, -3.252], [-2.168, 1.533, -3.252], [-4.336, 6.132, -3.252], [-4.336, 12.264, -3.252], [0.0, 6.132, -3.252], [-4.336, 4.599, -1.084], [-4.336, 10.731, -1.084], [0.0, 4.599, -1.084], [-2.168, 9.198, -1.084], [-6.504, 9.198, -1.084], [-2.168, 3.066, -1.084], [-2.168, 7.665, 1.084], [-6.504, 7.665, 1.084], [-2.168, 1.533, 1.084], [-4.336, 6.132, 1.084], [4.336, 6.132, 1.084], [0.0, 6.132, 1.084], [-4.336, 4.599, 3.252], [-4.336, 10.731, 3.252], [0.0, 4.599, 3.252], [-2.168, 9.198, 3.252], [-6.504, 9.198, 3.252], [-2.168, 3.066, 3.252], [-2.168, 7.665, 5.42], [-6.504, 7.665, 5.42], [-2.168, 1.533, 5.42], [-4.336, 6.132, 5.42], [4.336, 6.132, 5.42], [0.0, 6.132, 5.42], [-0.01, 4.589, 7.582], [-2.171, 9.201, 7.587], [-4.338, 10.737, 7.596], [-6.504, 9.2, 7.579], [-4.337, 4.607, 7.607], [-2.18, 3.057, 7.587], [-0.025, 6.111, 9.754], [-2.168, 7.675, 9.76], [-6.506, 7.669, 9.742], [-4.341, 12.271, 9.769], [2.142, 7.643, 9.745], [-4.337, 6.14, 9.789], [2.18, 3.095, 11.876], [-0.042, 4.548, 11.901], [-2.162, 9.217, 11.918], [-4.328, 10.753, 11.949], [-2.208, 3.028, 11.91], [-4.326, 4.63, 11.994], [-6.539, 7.743, 14.074], [-0.01, 0.002, 14.156], [-0.063, 6.015, 14.121], [-2.117, 7.771, 14.164], [2.09, 7.584, 14.05], [-4.374, 6.189, 14.207], [-1.238, 9.862, 16.057], [-0.395, 4.379, 16.271], [-4.01, 11.014, 16.515], [-6.336, 9.265, 16.46], [-3.198, 5.495, 16.719], [-2.712, 2.644, 16.597], [-3.692, 8.296, 17.595], [-6.015, 6.476, 17.324], [1.937, 5.943, 17.214], [-0.075, 1.657, 17.648], [-0.802, 7.224, 17.536], [-1.666, 4.952, 19.392], [-2.515, 10.47, 19.285], [1.165, 3.782, 19.395], [-4.009, 3.233, 19.382], [3.463, 5.599, 19.78], [-4.445, 6.079, 19.97], [-4.881, 8.969, 20.662], [-1.319, 2.314, 20.644], [-7.192, 7.193, 20.397], [-2.067, 7.798, 20.504], [0.682, 6.59, 20.28], [-6.166, 9.693, 23.556], [2.128, 6.336, 22.868], [-0.632, 7.368, 23.26], [-3.355, 8.575, 23.547], [0.156, 1.848, 23.491], [-2.643, 3.047, 23.6], [-5.307, 3.961, 22.309], [-3.815, 11.253, 22.522], [-0.207, 4.524, 22.438], [-3.02, 5.748, 22.673], [-5.775, 6.812, 23.067], [-4.631, 9.319, 26.634], [3.604, 5.887, 25.57], [0.874, 7.11, 25.823], [-1.914, 8.109, 26.298], [-7.031, 7.559, 26.106], [-1.098, 2.606, 26.688], [0.43, 9.899, 26.54], [-2.261, 10.831, 25.353], [1.234, 4.293, 26.325], [-1.472, 5.258, 25.427], [-4.288, 6.493, 25.693]]}}, {"contact_face": "(10-10)", "contact_strains_percent": [6.1, -2.5], "area_angstrom2": 53.2, "formula": "Cd29Ga21Sb24", "electron_barrier_eV": 0.53, "hole_barrier_eV": 0.01, "interface_energy_J_per_m2": 0.5, "k_mesh": [4, 4, 1], "largest_force_eV_per_angstrom": 0.064, "relaxation_settled": true, "thickest_mixed_layer_angstrom": 0.3, "contact_atoms": 29, "contact_atoms_over_3.6_angstrom_from_the_semiconductors": 18, "structure_from_the_learned_potential": {"lattice_angstrom": [[0.0, 6.132, 0.0], [-8.672, 0.0, 0.0], [-3.749, -0.734, 37.604]], "species": ["Cd", "Cd", "Cd", "Cd", "Cd", "Cd", "Cd", "Cd", "Sb", "Sb", "Ga", "Sb", "Ga", "Sb", "Ga", "Ga", "Sb", "Sb", "Ga", "Sb", "Sb", "Ga", "Ga", "Sb", "Sb", "Ga", "Ga", "Sb", "Sb", "Ga", "Ga", "Sb", "Sb", "Ga", "Ga", "Sb", "Sb", "Ga", "Ga", "Sb", "Sb", "Ga", "Ga", "Ga", "Ga", "Sb", "Sb", "Ga", "Sb", "Sb", "Ga", "Cd", "Cd", "Sb", "Sb", "Cd", "Cd", "Cd", "Cd", "Cd", "Cd", "Cd", "Cd", "Cd", "Cd", "Cd", "Cd", "Cd", "Cd", "Cd", "Cd", "Cd", "Cd", "Cd"], "cartesian_positions_angstrom": [[-0.524, 1.244, -16.052], [-3.474, 1.146, -16.03], [-6.336, 0.956, -16.139], [-1.907, 5.749, -14.045], [-6.395, 5.133, -13.969], [-3.981, 3.411, -13.648], [-8.768, 3.395, -13.555], [-4.312, 6.103, -12.136], [-6.576, 1.82, -12.233], [-2.069, 1.855, -12.038], [-8.582, -0.046, -12.043], [-4.352, 4.607, -9.764], [-6.509, 3.046, -9.823], [0.02, 4.654, -9.757], [-2.164, 3.132, -9.688], [-4.345, 6.124, -7.598], [-6.497, 1.551, -7.611], [-2.164, 1.525, -7.58], [-8.653, 6.156, -7.574], [-4.336, 4.599, -5.42], [0.0, 4.599, -5.42], [-2.168, 3.066, -5.42], [-6.504, 3.066, -5.42], [-2.168, 1.533, -3.252], [-6.504, 1.533, -3.252], [0.0, 0.0, -3.252], [-4.336, 0.0, -3.252], [0.0, 4.599, -1.084], [-4.336, 4.599, -1.084], [-6.504, 3.066, -1.084], [-2.168, 3.066, -1.084], [-6.504, 1.533, 1.084], [-2.168, 1.533, 1.084], [-4.336, 0.0, 1.084], [0.0, 0.0, 1.084], [-4.336, 4.599, 3.252], [0.0, 4.599, 3.252], [-2.168, 3.066, 3.252], [-6.504, 3.066, 3.252], [-2.168, 1.533, 5.42], [-6.504, 1.533, 5.42], [0.0, 0.0, 5.42], [-4.336, 0.0, 5.42], [-6.519, 3.074, 7.574], [-2.162, 3.075, 7.576], [-4.341, 4.594, 7.602], [-0.002, 4.612, 7.619], [-4.335, 0.066, 9.722], [-6.517, 1.564, 9.731], [-2.16, 1.57, 9.736], [-0.007, 0.012, 9.815], [-2.15, 3.153, 12.032], [-6.521, 3.168, 12.011], [-4.336, 5.173, 12.211], [-8.678, 5.141, 12.34], [-2.268, 0.497, 13.686], [-6.408, 0.49, 13.675], [-4.346, 2.89, 14.093], [0.009, 2.485, 13.994], [0.003, 4.738, 16.071], [-5.804, 4.627, 16.116], [-2.866, 4.626, 16.11], [-1.457, 1.562, 16.383], [-4.331, 1.241, 16.37], [-7.203, 1.566, 16.38], [-1.465, 3.91, 18.67], [-4.344, 4.219, 18.79], [-7.224, 3.946, 18.692], [-2.867, 0.94, 18.931], [-5.788, 0.974, 18.94], [0.021, 0.614, 18.835], [-2.914, 3.325, 21.261], [-5.802, 3.287, 21.265], [-0.02, 3.149, 21.182]]}, "structure_relaxed_in_r2scan": {"lattice_angstrom": [[0.0, 6.132, 0.0], [-8.672, 0.0, 0.0], [-3.676, -0.785, 37.636]], "species": ["Cd", "Cd", "Cd", "Cd", "Cd", "Cd", "Cd", "Cd", "Sb", "Sb", "Ga", "Sb", "Ga", "Sb", "Ga", "Ga", "Sb", "Sb", "Ga", "Sb", "Sb", "Ga", "Ga", "Sb", "Sb", "Ga", "Ga", "Sb", "Sb", "Ga", "Ga", "Sb", "Sb", "Ga", "Ga", "Sb", "Sb", "Ga", "Ga", "Sb", "Sb", "Ga", "Ga", "Ga", "Ga", "Sb", "Sb", "Ga", "Sb", "Sb", "Ga", "Cd", "Cd", "Sb", "Sb", "Cd", "Cd", "Cd", "Cd", "Cd", "Cd", "Cd", "Cd", "Cd", "Cd", "Cd", "Cd", "Cd", "Cd", "Cd", "Cd", "Cd", "Cd", "Cd"], "cartesian_positions_angstrom": [[-0.559, 1.292, -16.053], [-3.508, 1.23, -16.074], [-6.381, 0.99, -16.158], [-1.976, 5.739, -14.078], [-6.408, 5.194, -13.99], [-4.01, 3.422, -13.644], [-8.734, 3.447, -13.573], [-4.299, 6.128, -12.115], [-6.587, 1.8, -12.239], [-1.984, 1.835, -12.085], [-8.558, -0.119, -12.05], [-4.342, 4.593, -9.76], [-6.506, 3.021, -9.82], [0.026, 4.628, -9.746], [-2.15, 3.096, -9.69], [-4.341, 6.114, -7.592], [-6.487, 1.543, -7.607], [-2.166, 1.511, -7.579], [-8.649, 6.15, -7.571], [-4.336, 4.599, -5.42], [0.0, 4.599, -5.42], [-2.168, 3.066, -5.42], [-6.504, 3.066, -5.42], [-2.168, 1.533, -3.252], [-6.504, 1.533, -3.252], [0.0, 0.0, -3.252], [-4.336, 0.0, -3.252], [0.0, 4.599, -1.084], [-4.336, 4.599, -1.084], [-6.504, 3.066, -1.084], [-2.168, 3.066, -1.084], [-6.504, 1.533, 1.084], [-2.168, 1.533, 1.084], [-4.336, 0.0, 1.084], [0.0, 0.0, 1.084], [-4.336, 4.599, 3.252], [0.0, 4.599, 3.252], [-2.168, 3.066, 3.252], [-6.504, 3.066, 3.252], [-2.168, 1.533, 5.42], [-6.504, 1.533, 5.42], [0.0, 0.0, 5.42], [-4.336, 0.0, 5.42], [-6.524, 3.083, 7.567], [-2.168, 3.086, 7.564], [-4.346, 4.598, 7.6], [-0.008, 4.623, 7.628], [-4.353, 0.068, 9.717], [-6.526, 1.577, 9.731], [-2.178, 1.578, 9.727], [-0.019, 0.03, 9.816], [-2.187, 3.166, 12.019], [-6.541, 3.168, 12.028], [-4.381, 5.177, 12.234], [-8.72, 5.14, 12.346], [-2.278, 0.515, 13.725], [-6.45, 0.522, 13.709], [-4.312, 2.859, 14.101], [0.005, 2.497, 13.964], [0.02, 4.755, 16.011], [-5.801, 4.615, 16.059], [-2.865, 4.636, 16.096], [-1.442, 1.588, 16.422], [-4.328, 1.137, 16.389], [-7.19, 1.62, 16.432], [-1.441, 3.884, 18.667], [-4.316, 4.287, 18.809], [-7.195, 3.904, 18.695], [-2.846, 0.96, 18.918], [-5.771, 0.956, 18.947], [0.036, 0.545, 18.847], [-2.872, 3.253, 21.224], [-5.776, 3.246, 21.224], [0.01, 3.141, 21.187]]}}, {"contact_face": "(0001)", "contact_strains_percent": [0.8, -5.5], "area_angstrom2": 79.8, "formula": "Cd69Ga36Sb36", "electron_barrier_eV": 0.48, "hole_barrier_eV": 0.06, "interface_energy_J_per_m2": 0.47, "k_mesh": [4, 4, 1], "largest_force_eV_per_angstrom": 0.038, "relaxation_settled": true, "thickest_mixed_layer_angstrom": 0.0, "contact_atoms": 69, "contact_atoms_over_3.6_angstrom_from_the_semiconductors": 52, "structure_from_the_learned_potential": {"lattice_angstrom": [[4.336, 6.132, 0.0], [-8.672, 6.132, 0.0], [-1.755, -0.397, 45.643]], "species": ["Cd", "Cd", "Cd", "Cd", "Cd", "Cd", "Cd", "Cd", "Cd", "Cd", "Cd", "Cd", "Cd", "Cd", "Cd", "Cd", "Cd", "Cd", "Cd", "Cd", "Cd", "Cd", "Cd", "Ga", "Ga", "Sb", "Ga", "Sb", "Sb", "Sb", "Sb", "Ga", "Sb", "Ga", "Ga", "Ga", "Ga", "Sb", "Sb", "Sb", "Ga", "Sb", "Sb", "Sb", "Ga", "Ga", "Ga", "Sb", "Sb", "Sb", "Ga", "Ga", "Ga", "Sb", "Sb", "Sb", "Ga", "Ga", "Ga", "Sb", "Sb", "Sb", "Ga", "Ga", "Ga", "Sb", "Sb", "Sb", "Ga", "Ga", "Ga", "Sb", "Sb", "Sb", "Ga", "Ga", "Ga", "Ga", "Ga", "Sb", "Sb", "Sb", "Ga", "Sb", "Ga", "Ga", "Ga", "Sb", "Sb", "Ga", "Sb", "Sb", "Sb", "Ga", "Ga", "Cd", "Cd", "Cd", "Cd", "Cd", "Cd", "Cd", "Cd", "Cd", "Cd", "Cd", "Cd", "Cd", "Cd", "Cd", "Cd", "Cd", "Cd", "Cd", "Cd", "Cd", "Cd", "Cd", "Cd", "Cd", "Cd", "Cd", "Cd", "Cd", "Cd", "Cd", "Cd", "Cd", "Cd", "Cd", "Cd", "Cd", "Cd", "Cd", "Cd", "Cd", "Cd", "Cd", "Cd", "Cd", "Cd"], "cartesian_positions_angstrom": [[-3.188, 7.855, -18.718], [1.567, 6.182, -18.877], [-5.146, 10.068, -18.68], [-0.376, 8.455, -18.541], [-6.043, 7.165, -18.42], [-1.177, 5.611, -18.232], [0.741, 3.337, -18.109], [-4.022, 5.116, -17.769], [-0.1, 0.543, -17.566], [-6.741, 4.328, -17.319], [-2.056, 2.881, -17.502], [-4.352, 8.59, -15.99], [2.231, 5.088, -15.895], [0.367, 7.455, -15.701], [-2.312, 6.352, -15.522], [-5.14, 5.908, -14.898], [-3.672, 11.758, -14.806], [-1.21, 1.897, -14.847], [1.642, 2.35, -14.852], [-1.72, 9.188, -14.517], [-0.186, 4.64, -14.262], [-3.213, 3.913, -13.813], [-4.692, 9.681, -13.16], [-0.072, 6.122, -12.052], [-4.256, 6.017, -12.051], [2.083, 7.718, -12.015], [4.291, 6.151, -12.045], [-2.223, 7.779, -11.992], [-6.424, 7.661, -11.914], [-0.004, 4.625, -9.814], [-4.317, 4.587, -9.784], [-2.144, 3.055, -9.774], [-4.333, 10.787, -9.76], [-2.176, 9.219, -9.763], [-6.499, 9.216, -9.733], [-0.006, 6.119, -7.609], [-4.326, 6.129, -7.606], [2.162, 7.666, -7.593], [-2.166, 7.674, -7.596], [-6.496, 7.669, -7.579], [0.0, 0.023, -7.57], [-4.336, 4.599, -5.42], [-4.336, 10.731, -5.42], [0.0, 4.599, -5.42], [-2.168, 9.198, -5.42], [-6.504, 9.198, -5.42], [-2.168, 3.066, -5.42], [-2.168, 7.665, -3.252], [-6.504, 7.665, -3.252], [-2.168, 1.533, -3.252], [-4.336, 6.132, -3.252], [-4.336, 12.264, -3.252], [0.0, 6.132, -3.252], [-4.336, 4.599, -1.084], [-4.336, 10.731, -1.084], [0.0, 4.599, -1.084], [-2.168, 9.198, -1.084], [-6.504, 9.198, -1.084], [-2.168, 3.066, -1.084], [-2.168, 7.665, 1.084], [-6.504, 7.665, 1.084], [-2.168, 1.533, 1.084], [-4.336, 6.132, 1.084], [4.336, 6.132, 1.084], [0.0, 6.132, 1.084], [-4.336, 4.599, 3.252], [-4.336, 10.731, 3.252], [0.0, 4.599, 3.252], [-2.168, 9.198, 3.252], [-6.504, 9.198, 3.252], [-2.168, 3.066, 3.252], [-2.168, 7.665, 5.42], [-6.504, 7.665, 5.42], [-2.168, 1.533, 5.42], [-4.336, 6.132, 5.42], [4.336, 6.132, 5.42], [0.0, 6.132, 5.42], [-2.175, 9.215, 7.565], [-2.162, 3.076, 7.589], [-4.35, 10.722, 7.585], [-4.339, 4.606, 7.591], [0.006, 4.607, 7.597], [-6.513, 9.17, 7.622], [-2.152, 1.546, 9.763], [-4.335, 6.136, 9.772], [-4.339, 12.234, 9.765], [-0.011, 6.17, 9.756], [-2.18, 7.718, 9.747], [-6.525, 7.662, 9.833], [-2.053, 3.008, 12.016], [-4.261, 4.577, 11.985], [-4.419, 10.751, 12.01], [-0.03, 4.751, 11.994], [-2.194, 9.178, 12.045], [2.055, 3.056, 12.048], [-2.648, 6.834, 13.312], [-1.131, 0.839, 13.475], [-6.857, 7.671, 14.26], [0.302, 6.211, 14.528], [-4.885, 5.45, 14.774], [-2.822, 2.772, 14.933], [-3.34, 10.952, 14.968], [-1.346, 8.686, 15.218], [2.518, 4.276, 15.343], [-0.181, 3.481, 15.883], [-4.23, 8.181, 15.791], [-2.226, 5.64, 16.026], [-0.792, 0.692, 16.458], [-4.197, 3.984, 17.609], [-6.434, 6.385, 17.45], [-0.81, 7.37, 18.036], [1.291, 5.224, 17.964], [-2.683, 9.686, 18.18], [0.402, 2.344, 18.748], [-5.495, 9.048, 18.377], [1.859, 7.952, 18.979], [-4.577, 11.73, 19.212], [-3.686, 6.743, 18.741], [-1.577, 4.579, 18.823], [-4.681, 7.731, 21.486], [-5.451, 5.002, 20.608], [-1.912, 8.371, 20.886], [2.063, 3.863, 21.02], [-7.492, 7.159, 21.478], [-3.776, 10.486, 21.916], [0.114, 6.164, 20.844], [-0.833, 3.25, 21.507], [-1.639, 0.439, 22.117], [-2.703, 5.531, 21.627], [-3.682, 2.819, 22.076], [-3.18, 9.185, 24.551], [-3.902, 6.361, 24.299], [-4.745, 3.652, 25.033], [-5.183, 11.359, 25.139], [-5.965, 8.669, 24.066], [-6.726, 5.825, 24.33], [1.517, 7.515, 25.086], [0.83, 4.805, 23.786], [-0.079, 1.934, 24.386], [-1.111, 7.119, 23.767], [-1.918, 4.212, 24.548]]}, "structure_relaxed_in_r2scan": {"lattice_angstrom": [[4.336, 6.132, 0.0], [-8.672, 6.132, 0.0], [-1.733, -0.348, 45.667]], "species": ["Cd", "Cd", "Cd", "Cd", "Cd", "Cd", "Cd", "Cd", "Cd", "Cd", "Cd", "Cd", "Cd", "Cd", "Cd", "Cd", "Cd", "Cd", "Cd", "Cd", "Cd", "Cd", "Cd", "Ga", "Ga", "Sb", "Ga", "Sb", "Sb", "Sb", "Sb", "Ga", "Sb", "Ga", "Ga", "Ga", "Ga", "Sb", "Sb", "Sb", "Ga", "Sb", "Sb", "Sb", "Ga", "Ga", "Ga", "Sb", "Sb", "Sb", "Ga", "Ga", "Ga", "Sb", "Sb", "Sb", "Ga", "Ga", "Ga", "Sb", "Sb", "Sb", "Ga", "Ga", "Ga", "Sb", "Sb", "Sb", "Ga", "Ga", "Ga", "Sb", "Sb", "Sb", "Ga", "Ga", "Ga", "Ga", "Ga", "Sb", "Sb", "Sb", "Ga", "Sb", "Ga", "Ga", "Ga", "Sb", "Sb", "Ga", "Sb", "Sb", "Sb", "Ga", "Ga", "Cd", "Cd", "Cd", "Cd", "Cd", "Cd", "Cd", "Cd", "Cd", "Cd", "Cd", "Cd", "Cd", "Cd", "Cd", "Cd", "Cd", "Cd", "Cd", "Cd", "Cd", "Cd", "Cd", "Cd", "Cd", "Cd", "Cd", "Cd", "Cd", "Cd", "Cd", "Cd", "Cd", "Cd", "Cd", "Cd", "Cd", "Cd", "Cd", "Cd", "Cd", "Cd", "Cd", "Cd", "Cd", "Cd"], "cartesian_positions_angstrom": [[-3.178, 7.838, -18.715], [1.574, 6.176, -18.863], [-5.145, 10.041, -18.662], [-0.371, 8.462, -18.558], [-6.036, 7.154, -18.395], [-1.183, 5.616, -18.231], [0.733, 3.337, -18.072], [-4.01, 5.118, -17.727], [-0.111, 0.515, -17.597], [-6.726, 4.322, -17.286], [-2.059, 2.856, -17.537], [-4.348, 8.611, -15.982], [2.256, 5.096, -15.845], [0.375, 7.467, -15.654], [-2.316, 6.379, -15.538], [-5.125, 5.917, -14.894], [-3.64, 11.794, -14.793], [-1.177, 1.89, -14.876], [1.664, 2.37, -14.766], [-1.722, 9.211, -14.473], [-0.212, 4.656, -14.314], [-3.196, 3.893, -13.865], [-4.722, 9.709, -13.193], [-0.072, 6.1, -12.06], [-4.248, 6.023, -12.05], [2.084, 7.713, -12.004], [4.285, 6.15, -12.016], [-2.203, 7.762, -11.982], [-6.422, 7.635, -11.868], [-0.011, 4.623, -9.808], [-4.321, 4.587, -9.787], [-2.153, 3.052, -9.767], [-4.337, 10.774, -9.74], [-2.178, 9.215, -9.754], [-6.507, 9.224, -9.711], [-0.006, 6.118, -7.606], [-4.327, 6.128, -7.607], [2.157, 7.667, -7.59], [-2.165, 7.67, -7.592], [-6.497, 7.666, -7.574], [-0.007, 0.025, -7.565], [-4.336, 4.599, -5.42], [-4.336, 10.731, -5.42], [0.0, 4.599, -5.42], [-2.168, 9.198, -5.42], [-6.504, 9.198, -5.42], [-2.168, 3.066, -5.42], [-2.168, 7.665, -3.252], [-6.504, 7.665, -3.252], [-2.168, 1.533, -3.252], [-4.336, 6.132, -3.252], [-4.336, 12.264, -3.252], [0.0, 6.132, -3.252], [-4.336, 4.599, -1.084], [-4.336, 10.731, -1.084], [0.0, 4.599, -1.084], [-2.168, 9.198, -1.084], [-6.504, 9.198, -1.084], [-2.168, 3.066, -1.084], [-2.168, 7.665, 1.084], [-6.504, 7.665, 1.084], [-2.168, 1.533, 1.084], [-4.336, 6.132, 1.084], [4.336, 6.132, 1.084], [0.0, 6.132, 1.084], [-4.336, 4.599, 3.252], [-4.336, 10.731, 3.252], [0.0, 4.599, 3.252], [-2.168, 9.198, 3.252], [-6.504, 9.198, 3.252], [-2.168, 3.066, 3.252], [-2.168, 7.665, 5.42], [-6.504, 7.665, 5.42], [-2.168, 1.533, 5.42], [-4.336, 6.132, 5.42], [4.336, 6.132, 5.42], [0.0, 6.132, 5.42], [-2.173, 9.224, 7.545], [-2.154, 3.074, 7.587], [-4.35, 10.722, 7.579], [-4.33, 4.602, 7.59], [0.016, 4.602, 7.592], [-6.507, 9.168, 7.617], [-2.139, 1.544, 9.758], [-4.322, 6.13, 9.767], [-4.331, 12.225, 9.762], [0.007, 6.169, 9.737], [-2.164, 7.697, 9.686], [-6.512, 7.645, 9.814], [-2.028, 2.988, 12.023], [-4.246, 4.541, 11.968], [-4.391, 10.718, 11.996], [-0.01, 4.736, 11.968], [-2.18, 9.137, 11.969], [2.062, 3.034, 12.036], [-2.687, 6.878, 13.339], [-1.121, 0.804, 13.511], [-6.87, 7.696, 14.299], [0.303, 6.191, 14.478], [-4.918, 5.416, 14.745], [-2.838, 2.788, 14.898], [-3.369, 10.954, 14.972], [-1.355, 8.67, 15.241], [2.49, 4.307, 15.352], [-0.221, 3.501, 15.905], [-4.261, 8.166, 15.748], [-2.25, 5.67, 16.037], [-0.83, 0.72, 16.484], [-4.191, 4.015, 17.642], [-6.43, 6.358, 17.452], [-0.789, 7.378, 18.023], [1.279, 5.215, 17.976], [-2.678, 9.672, 18.172], [0.412, 2.351, 18.76], [-5.487, 9.068, 18.307], [1.85, 7.969, 19.028], [-4.589, 11.735, 19.189], [-3.686, 6.766, 18.754], [-1.566, 4.592, 18.823], [-4.668, 7.716, 21.486], [-5.441, 4.982, 20.644], [-1.907, 8.356, 20.866], [2.072, 3.848, 21.023], [-7.471, 7.145, 21.497], [-3.768, 10.466, 21.912], [0.121, 6.174, 20.857], [-0.83, 3.246, 21.53], [-1.606, 0.434, 22.116], [-2.698, 5.514, 21.638], [-3.684, 2.795, 22.104], [-3.17, 9.193, 24.563], [-3.928, 6.377, 24.26], [-4.744, 3.677, 25.05], [-5.184, 11.375, 25.19], [-5.948, 8.682, 24.072], [-6.75, 5.849, 24.418], [1.523, 7.54, 25.055], [0.844, 4.829, 23.762], [-0.052, 1.968, 24.462], [-1.116, 7.109, 23.785], [-1.897, 4.244, 24.615]]}}, {"contact_face": "(10-10)", "contact_strains_percent": [-1.2, -5.8], "area_angstrom2": 79.8, "formula": "Cd50Ga36Sb39", "electron_barrier_eV": 0.53, "hole_barrier_eV": 0.01, "interface_energy_J_per_m2": 0.45, "k_mesh": [4, 2, 1], "largest_force_eV_per_angstrom": 0.049, "relaxation_settled": true, "thickest_mixed_layer_angstrom": 0.0, "contact_atoms": 50, "contact_atoms_over_3.6_angstrom_from_the_semiconductors": 34, "structure_from_the_learned_potential": {"lattice_angstrom": [[0.0, 6.132, 0.0], [-13.008, 0.0, 0.0], [1.053, -0.54, 41.767]], "species": ["Cd", "Cd", "Cd", "Cd", "Cd", "Cd", "Cd", "Cd", "Cd", "Cd", "Cd", "Cd", "Cd", "Cd", "Cd", "Sb", "Sb", "Sb", "Ga", "Ga", "Sb", "Ga", "Sb", "Ga", "Sb", "Ga", "Ga", "Sb", "Ga", "Sb", "Sb", "Ga", "Sb", "Sb", "Sb", "Ga", "Ga", "Ga", "Sb", "Sb", "Sb", "Ga", "Ga", "Ga", "Sb", "Sb", "Sb", "Ga", "Ga", "Ga", "Sb", "Sb", "Sb", "Ga", "Ga", "Ga", "Sb", "Sb", "Sb", "Ga", "Ga", "Ga", "Sb", "Sb", "Sb", "Ga", "Ga", "Ga", "Sb", "Ga", "Ga", "Sb", "Sb", "Ga", "Ga", "Sb", "Sb", "Ga", "Sb", "Ga", "Ga", "Sb", "Ga", "Ga", "Sb", "Sb", "Sb", "Ga", "Sb", "Sb", "Cd", "Cd", "Cd", "Cd", "Cd", "Cd", "Cd", "Cd", "Cd", "Cd", "Cd", "Cd", "Cd", "Cd", "Cd", "Cd", "Cd", "Cd", "Cd", "Cd", "Cd", "Cd", "Cd", "Cd", "Cd", "Cd", "Cd", "Cd", "Cd", "Cd", "Cd", "Cd", "Cd", "Cd", "Cd"], "cartesian_positions_angstrom": [[-11.462, 4.491, -16.174], [-0.728, 2.687, -16.135], [-8.697, 5.366, -15.983], [-5.73, 3.104, -15.956], [-3.316, 1.376, -15.64], [-8.466, 2.169, -15.689], [-3.105, 4.557, -15.856], [-5.952, 0.131, -15.414], [-11.182, 1.292, -15.351], [-0.797, -0.04, -14.937], [-10.156, 4.103, -13.565], [-7.22, 4.196, -13.57], [-0.209, 3.672, -13.389], [-4.179, 3.482, -13.303], [-4.351, 0.062, -12.262], [-10.813, 1.579, -12.068], [-2.012, 1.797, -12.086], [-6.645, 1.754, -12.073], [-12.982, 6.104, -12.053], [-8.675, 6.053, -11.991], [-4.336, 4.612, -9.844], [-10.834, 3.073, -9.79], [0.002, 4.641, -9.771], [-6.508, 3.063, -9.756], [-8.668, 4.636, -9.719], [-2.167, 3.082, -9.746], [-4.336, 6.102, -7.626], [-10.842, 1.551, -7.596], [-13.002, 6.148, -7.581], [-2.174, 1.528, -7.591], [-6.492, 1.532, -7.587], [-8.674, 0.026, -7.564], [0.0, 4.599, -5.42], [-8.672, 4.599, -5.42], [-4.336, 4.599, -5.42], [-10.84, 3.066, -5.42], [-6.504, 3.066, -5.42], [-2.168, 3.066, -5.42], [-10.84, 1.533, -3.252], [-6.504, 1.533, -3.252], [-2.168, 1.533, -3.252], [-8.672, 0.0, -3.252], [-4.336, 0.0, -3.252], [0.0, 0.0, -3.252], [-8.672, 4.599, -1.084], [-4.336, 4.599, -1.084], [0.0, 4.599, -1.084], [-6.504, 3.066, -1.084], [-2.168, 3.066, -1.084], [-10.84, 3.066, -1.084], [-6.504, 1.533, 1.084], [-2.168, 1.533, 1.084], [-10.84, 1.533, 1.084], [-4.336, 0.0, 1.084], [0.0, 0.0, 1.084], [-8.672, 0.0, 1.084], [-4.336, 4.599, 3.252], [0.0, 4.599, 3.252], [-8.672, 4.599, 3.252], [-2.168, 3.066, 3.252], [-10.84, 3.066, 3.252], [-6.504, 3.066, 3.252], [-2.168, 1.533, 5.42], [-10.84, 1.533, 5.42], [-6.504, 1.533, 5.42], [0.0, 0.0, 5.42], [-8.672, 0.0, 5.42], [-4.336, 0.0, 5.42], [-4.34, 4.594, 7.574], [-6.519, 3.073, 7.588], [-2.155, 3.081, 7.581], [-12.998, 4.612, 7.605], [-8.684, 4.608, 7.601], [-10.843, 3.051, 7.617], [-4.33, 0.024, 9.716], [-6.511, 1.533, 9.745], [-2.162, 1.541, 9.731], [-0.01, 6.113, 9.814], [-10.849, 1.518, 9.797], [-8.677, 6.119, 9.798], [-6.5, 3.099, 11.886], [-4.32, 4.639, 11.88], [-2.154, 3.051, 11.908], [-10.872, 3.094, 11.936], [-13.022, 4.622, 12.011], [-8.683, 4.611, 11.993], [-6.378, 1.723, 14.18], [-4.284, 0.007, 14.118], [-2.182, 1.63, 14.176], [-10.916, 1.877, 14.32], [-8.704, 6.192, 14.391], [0.005, 5.981, 14.523], [-8.616, 3.411, 15.363], [-2.539, 4.054, 15.585], [-5.527, 4.127, 15.585], [-11.929, 3.752, 16.331], [-1.429, 1.908, 17.634], [-3.937, -0.274, 17.548], [-6.73, 0.817, 17.509], [-9.321, 5.435, 17.327], [-11.806, 0.733, 17.445], [-9.412, 2.267, 18.031], [-6.88, 3.888, 18.171], [-1.08, 5.011, 17.835], [-4.252, 2.618, 17.979], [-8.029, 5.699, 20.299], [-5.348, 0.632, 20.416], [-10.642, 4.47, 19.965], [-0.182, 3.202, 20.263], [-2.758, 1.933, 20.563], [-10.608, 1.392, 20.62], [-7.962, 2.546, 20.734], [-0.168, 6.281, 20.398], [-2.796, 4.998, 20.424], [-5.33, 3.724, 20.729], [-9.136, 4.696, 22.916], [-6.524, 5.927, 23.18], [-11.742, 3.466, 22.944], [-1.333, 2.232, 23.188], [-3.923, 0.994, 23.237], [-11.689, 0.326, 23.279], [-9.137, 1.606, 23.477], [-1.28, 5.302, 23.18], [-3.907, 4.148, 23.387], [-6.531, 2.861, 23.374]]}, "structure_relaxed_in_r2scan": {"lattice_angstrom": [[0.0, 6.132, 0.0], [-13.008, 0.0, 0.0], [0.909, -0.519, 41.827]], "species": ["Cd", "Cd", "Cd", "Cd", "Cd", "Cd", "Cd", "Cd", "Cd", "Cd", "Cd", "Cd", "Cd", "Cd", "Cd", "Sb", "Sb", "Sb", "Ga", "Ga", "Sb", "Ga", "Sb", "Ga", "Sb", "Ga", "Ga", "Sb", "Ga", "Sb", "Sb", "Ga", "Sb", "Sb", "Sb", "Ga", "Ga", "Ga", "Sb", "Sb", "Sb", "Ga", "Ga", "Ga", "Sb", "Sb", "Sb", "Ga", "Ga", "Ga", "Sb", "Sb", "Sb", "Ga", "Ga", "Ga", "Sb", "Sb", "Sb", "Ga", "Ga", "Ga", "Sb", "Sb", "Sb", "Ga", "Ga", "Ga", "Sb", "Ga", "Ga", "Sb", "Sb", "Ga", "Ga", "Sb", "Sb", "Ga", "Sb", "Ga", "Ga", "Sb", "Ga", "Ga", "Sb", "Sb", "Sb", "Ga", "Sb", "Sb", "Cd", "Cd", "Cd", "Cd", "Cd", "Cd", "Cd", "Cd", "Cd", "Cd", "Cd", "Cd", "Cd", "Cd", "Cd", "Cd", "Cd", "Cd", "Cd", "Cd", "Cd", "Cd", "Cd", "Cd", "Cd", "Cd", "Cd", "Cd", "Cd", "Cd", "Cd", "Cd", "Cd", "Cd", "Cd"], "cartesian_positions_angstrom": [[-11.403, 4.427, -16.15], [-0.689, 2.61, -16.163], [-8.647, 5.375, -15.956], [-5.711, 3.047, -16.071], [-3.283, 1.358, -15.631], [-8.462, 2.196, -15.882], [-3.106, 4.514, -15.945], [-5.934, 0.188, -15.252], [-11.143, 1.255, -15.384], [-0.764, -0.122, -14.991], [-10.03, 3.961, -13.581], [-7.118, 4.195, -13.592], [-0.148, 3.643, -13.385], [-4.212, 3.514, -13.319], [-4.426, 0.073, -12.172], [-10.861, 1.551, -12.06], [-2.033, 1.813, -12.136], [-6.718, 1.749, -12.068], [-13.046, 6.071, -12.086], [-8.72, 6.015, -12.014], [-4.352, 4.619, -9.784], [-10.854, 3.058, -9.782], [-0.01, 4.644, -9.77], [-6.536, 3.072, -9.749], [-8.694, 4.64, -9.715], [-2.177, 3.078, -9.766], [-4.344, 6.122, -7.598], [-10.855, 1.548, -7.591], [-13.014, 6.148, -7.577], [-2.18, 1.535, -7.6], [-6.506, 1.535, -7.587], [-8.688, 0.03, -7.556], [0.0, 4.599, -5.42], [-8.672, 4.599, -5.42], [-4.336, 4.599, -5.42], [-10.84, 3.066, -5.42], [-6.504, 3.066, -5.42], [-2.168, 3.066, -5.42], [-10.84, 1.533, -3.252], [-6.504, 1.533, -3.252], [-2.168, 1.533, -3.252], [-8.672, 0.0, -3.252], [-4.336, 0.0, -3.252], [0.0, 0.0, -3.252], [-8.672, 4.599, -1.084], [-4.336, 4.599, -1.084], [0.0, 4.599, -1.084], [-6.504, 3.066, -1.084], [-2.168, 3.066, -1.084], [-10.84, 3.066, -1.084], [-6.504, 1.533, 1.084], [-2.168, 1.533, 1.084], [-10.84, 1.533, 1.084], [-4.336, 0.0, 1.084], [0.0, 0.0, 1.084], [-8.672, 0.0, 1.084], [-4.336, 4.599, 3.252], [0.0, 4.599, 3.252], [-8.672, 4.599, 3.252], [-2.168, 3.066, 3.252], [-10.84, 3.066, 3.252], [-6.504, 3.066, 3.252], [-2.168, 1.533, 5.42], [-10.84, 1.533, 5.42], [-6.504, 1.533, 5.42], [0.0, 0.0, 5.42], [-8.672, 0.0, 5.42], [-4.336, 0.0, 5.42], [-4.338, 4.591, 7.573], [-6.514, 3.072, 7.577], [-2.156, 3.081, 7.567], [-13.002, 4.608, 7.605], [-8.682, 4.596, 7.59], [-10.848, 3.054, 7.603], [-4.33, 0.024, 9.71], [-6.507, 1.532, 9.733], [-2.165, 1.54, 9.715], [-0.016, 6.116, 9.808], [-10.85, 1.511, 9.776], [-8.675, 6.13, 9.763], [-6.5, 3.102, 11.861], [-4.324, 4.653, 11.886], [-2.183, 3.035, 11.89], [-10.867, 3.065, 11.918], [-13.024, 4.582, 11.986], [-8.693, 4.603, 11.938], [-6.385, 1.728, 14.147], [-4.327, -0.005, 14.151], [-2.193, 1.574, 14.113], [-10.887, 1.88, 14.324], [-8.688, 6.168, 14.321], [0.036, 5.99, 14.457], [-8.584, 3.387, 15.382], [-2.531, 3.81, 15.73], [-5.504, 4.08, 15.582], [-11.81, 3.768, 16.41], [-1.356, 2.026, 17.887], [-3.918, -0.255, 17.347], [-6.701, 0.808, 17.59], [-9.29, 5.428, 17.34], [-11.774, 0.738, 17.367], [-9.42, 2.27, 18.099], [-6.862, 3.86, 18.165], [-1.061, 5.134, 17.734], [-4.23, 2.558, 18.045], [-7.998, 5.741, 20.338], [-5.377, 0.724, 20.514], [-10.613, 4.537, 20.127], [-0.195, 3.342, 20.456], [-2.783, 2.096, 20.631], [-10.662, 1.494, 20.679], [-7.971, 2.619, 20.744], [-0.187, 6.39, 20.336], [-2.835, 5.157, 20.347], [-5.332, 3.826, 20.722], [-9.107, 4.666, 22.965], [-6.5, 5.871, 23.263], [-11.734, 3.424, 23.063], [-1.311, 2.126, 23.184], [-3.884, 0.875, 23.17], [-11.725, 0.276, 23.223], [-9.151, 1.579, 23.354], [-1.29, 5.209, 23.093], [-3.898, 4.064, 23.39], [-6.503, 2.79, 23.313]]}}], "notes_on_the_results": {"notes": ["in cell 2 the two interfaces together are rich in the semiconductor's anions, as the search could choose among a face's endings and add atoms; a real contact with fewer to draw on could have another barrier", "at hole barriers under −0.07 eV the Fermi level is inside r²SCAN's own valence band, whose holes may hold the barrier up", "the search could add or remove atoms at the chemical potentials given, as if from a reservoir, and the interface energy includes what that gained; had the two crystals been their only source, with pure elements left over, the same cells would give 0.49 J/m², or less if those elements reacted in turn", "in cells 1, 2 and 3 the thin contact has sheared, changed its structure or lost its order, as most atoms in its middle have left its crystal's sites, and the interface energy includes what that gained", "the calculated gap is 0.2 to 0.4 eV narrower than the measured one"]}, "run_times": ["structure search with the learned potential PET-MAD, 5 runs (74 to 202 atoms): 494 to 1,001 s each on 16 vCPUs (AMD EPYC).", "r²SCAN relaxation in our DFT code, 4 runs (74 to 150 atoms): 82 to 484 s each on 16 vCPUs (AMD EPYC, Intel Xeon).", "r²SCAN single point in our DFT code (150 atoms): 1,003 s on 60 vCPUs (AMD EPYC).", "r²SCAN single point in our DFT code, 2 runs (74 to 125 atoms): 161 to 238 s each on 16 vCPUs (AMD EPYC, Intel Xeon).", "r²SCAN single point in our DFT code (141 atoms): 277 s on 60 vCPUs (AMD EPYC)."]}